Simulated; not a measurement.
{"formula": "Ag3Cr2TiSe6", "space_group": "C2/m", "property": "magnetic moments under pressure", "method": {"name": "r²SCAN, from cells of slightly less and more volume with the shape and atoms relaxed, at 0 K", "program": "dft", "known_error": "In our tests of r²SCAN on three strongly magnetic metals, the net moment's fall with pressure was within 12% of the measured one in two of them, but three times too small in YFe₂, and in 29 crystals whose d ln m/d ln V was 1 or more, another meta-GGA found no magnetic order in half, and typically differed by a factor of two in the rest."}, "notes": ["The remaining notes are on the crystal's structure and ground state.", "r²SCAN can give a metal moments that are too large, or that the real one lacks, and can choose the wrong order."], "caution": "The crystal's structure or ground state is in some doubt; see the notes after the results.", "structure": {"cell": {"a": 6.413, "b": 11.094, "c": 7.984, "beta": 104.39}, "sites": [["Ag", "2a", 0, 0, 0], ["Ag", "4g", 0, 0.2965, 0], ["Cr", "4h", 0, 0.1671, 0.5], ["Ti", "2d", 0, 0.5, 0.5], ["Se", "4i", 0.1048, 0, 0.3203], ["Se", "8j", 0.114, 0.329, 0.3189]], "relaxed_in": "r²SCAN", "starting_structure": "a calculated one from the Alexandria database"}, "values": {"log_moment_slope_with_log_volume": 0.57, "hydrostatic_bulk_modulus_GPa": 48.2}, "ground_state": {"method": "r²SCAN", "program": "dft", "energy_above_hull_meV_per_atom": 67, "magnetic_order": "ferrimagnetic", "kind_of_order_is_decided_in_this_method": false}, "notes_on_the_results": {"notes": ["With 2% less and more volume (steps of 0.02 in ln V), and the shape and atoms relaxed, in the same magnetic order, the pressure changes by +0.98 and −0.94 GPa, which is a bulk modulus of 48.2 GPa. Each 1% of volume changes a by 0.46%, b by 0.48% and c by 0.21%, and the angles too.", "The integral of the spin density's size, which is 0.66 μB per atom, changes by −1.17% when squeezed and by +1.11% when stretched, so d ln m/d ln V is 0.57. The net moment doesn't change.", "The remaining notes are on the crystal's structure and ground state.", "The magnetic order is undecided, since the lowest states are too close to rank with confidence.", "The gap depends on the order: in r²SCAN and on the same k-points, another state, with opposed spins and no net moment, has a gap of 0.41 eV.", "The ground state's bands, in r²SCAN, touch or overlap only slightly, and that functional can close a real gap."]}, "run_times": {"this_property": ["r²SCAN relaxation in a fixed cell, 9 runs (12 atoms, 360 k-points, spin-polarised): from 80 s (3 steps) to 9.9 min (4 steps) on 16 vCPUs (Intel Xeon), summing to 28 min."]}}